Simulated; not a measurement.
{"formula": "ScNi2SiH", "space_group": "Cmcm", "property": "band gap", "method": {"name": "HSE06, without phonons or spin–orbit coupling", "program": "dft", "known_error": "In our tests HSE06 closed several narrow gaps, of up to 0.3 eV, and an optical one of 0.75 eV. A zero can also be false where the real crystal has a lower symmetry."}, "values": {"band_gap_eV": 0.0}, "structure": {"cell": {"a": 3.607, "b": 9.673, "c": 6.548}, "sites": [["Sc", "4c", 0, 0.4399, 0.25], ["Ni", "8f", 0, 0.1624, 0.0565], ["Si", "4c", 0, 0.7232, 0.25], ["H", "4a", 0, 0, 0]], "relaxed_in": "r²SCAN", "starting_structure": "a calculated one from the Alexandria database"}, "ground_state": {"method": "r²SCAN", "program": "dft", "energy_above_hull_meV_per_atom": 2, "band_gap_eV": 0.0, "magnetic_order": "none"}, "run_times": {"this_property": ["HSE06 single point with band energies (10 atoms, 144 k-points, bands at 7 k-points): 49 s on 16 vCPUs (Intel Xeon).", "HSE06 single point (10 atoms, 144 k-points): 32 s on 16 vCPUs (Intel Xeon).", "Together these used 22 vCPU-minutes."]}}